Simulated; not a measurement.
{"formula": "Hf2N2S", "space_group": "P-3m1", "property": "point defect", "of": {"defect": "Fe on Hf's site"}, "method": {"name": "r²SCAN supercell at one k-point, searched from several starting structures in PBEsol, relaxed in VASP, given its energies by single points in our DFT code, corrected for its size, and set against HSE06's band edges", "program": "VASP 6.6.1 for the supercells' structures, with our DFT code for their energies, our DFT code for the band edges and the permittivity, and pydefect 0.10.1 for the correction", "known_error": "Twenty-nine levels of Ti to Cu, nearly all in tetrahedral semiconductors, were 0.2 eV from measured ones on average, but both in gaps of over 3.5 eV were 0.8 too high; formation energies were 0.5 eV off for Schottky and Frenkel pairs, nearly all in halides, and a like calculation of neutral oxygen vacancies was 0.8 eV off. All those tests but the oxygen vacancies' had VASP's energies for the supercells, and not our DFT code's. The cells weren't relaxed again in our DFT code, which would usually change the energies only slightly. A capture's relaxation and emission peak are more sensitive to that."}, "notes": ["Charges from 0 to −4 were calculated, in a supercell of 60 atoms whose images lie 9.6 Å apart. There, at one mean-value k-point, away from Γ, VASP relaxed 29 defect structures with PBEsol, and then, with r²SCAN, the best at each charge that the defect held. A relaxation stops, often at its first step in the second functional, once it is predicted to gain under 4 meV more in the first or 8 meV in the second, and that gain is counted. One that runs out of steps may have up to 50 meV left. The size correction (after Kumagai and Oba) uses a static permittivity of 21 to 25 by axis.", "N₂ is taken as no richer than at 1000 K and 1 bar, and all else is at 0 K.", "The remaining notes are on the crystal's structure and ground state.", "A real form can lie above another if it is made at high pressure or temperature. DFT can also misrank two forms, as r²SCAN puts rutile above anatase, and hcp Co above bcc.", "The gap in r²SCAN is typically 20 to 30% too narrow, by our tests."], "caution": "Some of these results are doubtful; see the notes after them.", "structure": {"cell": {"a": 3.579, "c": 6.418}, "sites": [["Hf", "2d", "1/3", "2/3", 0.2966], ["N", "2d", "1/3", "2/3", 0.6342], ["S", "1a", 0, 0, 0]], "relaxed_in": "r²SCAN", "starting_structure": "a calculated one from the Materials Project"}, "values": {"host_band_gap_eV": 1.76, "stable_charges": [0, -1, -2], "further_charges_may_be_stable": true, "transition_levels": [{"charges": "0/-1", "above_valence_band_eV": 0.34, "below_conduction_band_eV": 1.43}, {"charges": "-1/-2", "above_valence_band_eV": 1.67, "below_conduction_band_eV": 0.09}], "formation_energy_with_fermi_level_at_valence_band_top_eV": {"0": 2.75, "-1": 3.08, "-2": 4.75, "-3": 7.11}, "formation_energy_with_fermi_level_in_mid_gap_eV": 2.2, "growth_for_these_energies": {"favours_the_defect": "most", "chemical_potentials_from_elements_at_0_K_eV": {"Fe": 0.0, "Hf": -3.37}, "in_equilibrium_with": ["elemental Fe", "N₂ gas at 1000 K and 1 bar", "solid FeS from the Materials Project"]}, "unpaired_electrons": {"0": 4, "-1": 5, "-2": 4}, "capture_of_a_carrier": {"charge_before": 0, "captures": "electron", "zero_phonon_line_eV": 1.43, "relaxation_energy_eV": 0.56, "mean_phonon_energy_meV": 73, "huang_rhys_factor": null, "classical_barrier_to_nonradiative_capture_eV": null, "emission_peak_if_radiative_eV": 0.87, "emission_width_at_300_K_eV": 0.5}}, "ground_state": {"method": "r²SCAN", "program": "our DFT code", "energy_above_hull_meV_per_atom": 15, "magnetic_order": "none"}, "notes_on_the_results": {"notes": ["Aligned by the mean electrostatic potential, HSE06's valence-band top lies 0.36 eV below r²SCAN's, and its conduction-band bottom 0.21 eV above r²SCAN's, whose gap is 1.20 eV with the supercell's settings. These values leave out spin–orbit coupling, which hardly changes the ground state's gap. Unless it is said below, a deep level stays put while those edges move, so its depth changes by that edge's shift.", "The formation energies and levels are from single points in our DFT code with r²SCAN, at the same k-point, on the structures that VASP relaxed: the perfect cell's and the defect's at charges of 0, −1, −2, −3 and −4. The elements' energies are our DFT code's too, as the chemical potentials are. The structures, the spins, the orbitals that decide which states count and the relaxation that follows a capture are VASP's. So are r²SCAN's own gap and band edges above.", "At a charge of −2, with four unpaired electrons and 91% of the atoms' spin on one Fe, it has 4 N at 2.06 to 2.20 Å and 1 S at 2.97 Å, where Hf had 4 N at 2.11 to 2.17 Å and 3 S at 2.81 Å (of which 2 S are now 3.11 Å away). At a charge of −1, with five unpaired electrons and 82% of the atoms' spin on one Fe, it has 4 N at 1.99 Å, where Hf had 4 N at 2.11 to 2.17 Å and 3 S at 2.81 Å (of which 3 S are now 3.18 Å away), and lies 0.4 Å off the site. At a charge of 0, with four unpaired electrons and 83% of the atoms' spin on one Fe, it has 4 N at 1.83 to 1.96 Å, where Hf had 4 N at 2.11 to 2.17 Å and 3 S at 2.81 Å (of which 3 S are now 3.23 Å away), and lies 0.4 Å off the site.", "At a charge of 0 the defect can capture an electron from the conduction-band bottom, which frees 1.43 eV. The atoms then move, by 1.7 amu^½ Å in mass-weighted distance, and give 0.56 eV to phonons, so the emission peaks at 0.87 eV. Of that relaxation, 0.15 eV is the correction for the cell's size, mostly for the ions' polarisation beyond it. The motion and its forces are only those within the cell. By the forces that set off that motion, the phonons' mean energy is 73 meV. That makes the band 0.47 eV wide at half its height in the cold, and 0.50 eV at 300 K. The classical barrier to capture and the Huang–Rhys factor are too sensitive to the small forces that were left on the initial structure to be given. Any error in HSE06's gap passes into these energies. Stiff modes rule the phonons' mean energy, so a Huang–Rhys factor made from it would be a lower bound. This isn't the light of a transition within Fe's own d or f shells, which wasn't calculated. In our tests in GaN, this method's emission peaks were 0.15 to 0.9 eV too low.", "Where Fe has a partly filled d or f shell, its levels are less sure, since r²SCAN misplaces such a shell. No run was made at a positive charge, since the search stops where PBEsol shows no level of the defect's own for more holes, so such a state isn't ruled out. That near the conduction-band bottom, and at so high a charge, (−1/−2) may not lie in the gap at all, given the error of the correction for the cell's size.", "With the Fermi level at the valence-band top, the formation energy is 9.77 eV at a charge of −4. By these runs that charge is never stable, and in a larger cell the defect may not keep it.", "At a charge of −3, where it isn't stable, the last carriers may be the band's own, which only so small a cell holds near the defect. The level (−1/−2) lies inside r²SCAN's own conduction band, and would leave the gap if it moved with that edge to HSE06's. Only the nearest neighbours are listed, so longer bonds may be left out.", "The remaining notes are on the crystal's structure and ground state.", "The crystal lies 15 meV per atom above another structure of this formula, one built by analogy with a form of Zr₂N₂S, in space group P6_3/mmc."]}, "run_times": {"this_property": ["Our DFT code, r²SCAN single point (5 atoms, 196 k-points): 5 s on 4 vCPUs (AMD EPYC).", "Our DFT code, HSE06 single point (5 atoms, 243 k-points): 13 s on 16 vCPUs (AMD EPYC).", "Our DFT code, r²SCAN single point with band energies (5 atoms, 320 k-points, bands at 4 k-points): 5 s on 4 vCPUs (AMD EPYC).", "Our DFT code, r²SCAN DFPT Γ-point phonons, permittivity and Born charges with their ground state (5 atoms, 243 k-points, further k-points of its own for the field's response): 32 s on 4 vCPUs (AMD EPYC).", "pydefect, finite-size charge corrections, 32 runs: 1 to 3 s each on 4 vCPUs (AMD EPYC), summing to 69 s.", "Our DFT code, r²SCAN single point, 6 runs (60 atoms, 1 k-point): from 15 s to 2.6 min (spin-polarised, charged cell) on 4 vCPUs (Intel Xeon), summing to 11 min.", "Its runs, timed or not, include those on the perfect crystal, and any on an element, but not those behind its hull of competing phases."]}}